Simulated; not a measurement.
{"formula": "FrCoTaO2F4", "space_group": "C2", "property": "magnetic ground state among collinear orders", "method": {"name": "r²SCAN+U (U = 2.3 eV on Co)", "program": "dft", "known_error": "On oxides and halides with a U in our tests, it told rightly whether a magnet has a net moment or is an antiferromagnet in 158 of 184, missed measured ordered moments by 0.3 μB on average, and gave an order to 10 of 11 that really have none."}, "notes": ["The moments are spins alone, and a site's is that within a sphere whose radius is about 0.4 of its atom's shortest bond.", "The values with spin–orbit coupling rest on a further run, with no atom moved and the spins started along c. All the others leave it out.", "Nearly all the compounds of Fr from which the hull is built are copies of like elements' compounds, so a missing competing phase is likelier than usual.", "In our tests on five chlorides and bromides, the gap in r²SCAN with a U was up to 1.5 eV too narrow. We have tested no fluoride, whose gap may be several eV too narrow."], "caution": "Some of these results are doubtful; see the notes after them.", "structure": {"cell": {"a": 10.497, "b": 10.764, "c": 7.429, "beta": 134.69}, "sites": [["Fr", "2a", 0, 0, 0], ["Fr", "2b", 0, 0.247, 0.5], ["Co", "4c", 0.2486, 0.3831, 0.2509], ["Ta", "4c", 0.016, 0.6241, 0.2593], ["O", "2a", 0, 0.6913, 0], ["O", "2b", 0, 0.5943, 0.5], ["O", "4c", 0.1755, 0.5039, 0.3684], ["F", "2a", 0, 0.3083, 0], ["F", "2b", 0, 0.9501, 0.5], ["F", "4c", 0.1804, 0.7633, 0.8817], ["F", "4c", 0.1965, 0.7543, 0.4897], ["F", "4c", 0.1989, 0.5192, 0.9958]], "relaxed_in": "r²SCAN+U (U = 2.3 eV on Co)", "starting_structure": "a guess, made by putting other elements into another crystal's structure, with its cell estimated from like compounds, by learned potentials and a fit to DFT's volumes"}, "values": {"magnetic_order": "antiferromagnetic", "kind_of_order_is_decided_in_this_method": true, "net_moment_μB_per_formula_unit": 0.0, "site_moments_μB": {"Co": [2.61, -2.61]}, "with_spin_orbit": {"sizes_of_spin_moments_μB": {"Co": 2.61}}, "without_it_on_the_same_k_points": {"sizes_of_spin_moments_μB": {"Co": 2.61}}, "list_of_orders": [{"order": "the ground state's order (spins opposed in all of the Co–Co pairs at 3.71 Å, all at 3.75 Å and none at 6.52 Å)", "energy_meV_per_magnetic_atom": -7.6}, {"order": "spins opposed in all of the Co–Co pairs at 3.71 Å, all at 3.75 Å and half at 6.52 Å", "energy_meV_per_magnetic_atom": -7.2}, {"order": "spins opposed in all of the Co–Co pairs at 3.71 Å, all at 3.75 Å and all at 6.52 Å", "energy_meV_per_magnetic_atom": -6.8}, {"order": "spins opposed in none of the Co–Co pairs at 3.71 Å, all at 3.75 Å and none at 6.52 Å", "energy_meV_per_magnetic_atom": -5.3}, {"order": "parallel spins", "energy_meV_per_magnetic_atom": 0}]}, "ground_state": {"method": "r²SCAN+U", "program": "dft", "energy_above_hull_meV_per_atom": 0}, "notes_on_the_results": {"notes": ["By their coarse meshes of k-points, the list's energies can be several meV off.", "Spins are opposed in all of the Co–Co pairs at 3.71 Å and in all at 3.75 Å. The spins form alternating (100) layers, 3.7 Å apart.", "This is the lowest state found from 13 collinear starts. The list's distances and energies, per Co, are from rougher runs with fewer k-points, on the structure relaxed from parallel spins. With the full k-points, and relaxed only where that promised a gain, this state lies 7.4 meV per Co below parallel spins. Relaxing this order promised next to no gain, so its structure is the one to which the parallel start relaxed. The list leaves out further states, from −5.0 up.", "The electrons with a U may settle in several states, and this is the lowest that a search found in this cell."]}}